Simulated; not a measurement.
{"formula": "LaAsO4", "space_group": "P2_1/c", "property": "Seebeck coefficient against doping and temperature", "of": {"carriers": "holes"}, "method": {"name": "Boltzmann equation at a constant relaxation time, on r²SCAN's bands with spin–orbit coupling", "program": "The DFT code and BoltzTraP2 26.3.1", "known_error": "In our only tests with gaps over 1 eV in r²SCAN, on three oxides and TiCoSb, whose gaps reach 2.2 eV, it fell short of all 14 measured coefficients, typically by a third."}, "notes": ["BoltzTraP2 interpolated the bands from 72 k-points that symmetry leaves distinct, and misses further points near the edges by about 4 meV.", "Each mass is that of one parabolic band with as many holes and the same conductivity or Seebeck coefficient.", "The values without an axis are for grains of all orientations side by side. In so low a symmetry the axes are the conductivity's principal ones, which are found anew at each doping and temperature.", "While one sign of carrier conducts, the coefficient depends on how the relaxation time changes with energy, and not on its length. The second set of values has scattering in proportion to the density of states, which in doped crystals missed measurements by more, nearly always falling short, and sometimes had the wrong sign.", "Doping only moves the Fermi level in the static crystal's bands, which is crude at 10²¹ per cm³. Phonon drag and polarons are left out, and whether the crystal can be so doped or so heated isn't calculated.", "The remaining notes are on the crystal's structure and ground state.", "The gap in r²SCAN is typically 20 to 30% too narrow, by our tests."], "caution": "Some of these results are doubtful; see the notes after them.", "values": {"net_doping_per_cm3": [1e+18, 1e+19, 1e+20, 1e+21], "seebeck_coefficient_microvolt_per_K": {"300 K": [656, 458, 264, 96], "600 K": [764, 565, 368, 182], "900 K": [828, 630, 432, 241]}, "seebeck_coefficient_with_scattering_by_density_of_states_microvolt_per_K": {"300 K": [586, 388, 196, 23], "600 K": [692, 494, 297, 107], "900 K": [757, 558, 360, 168]}, "seebeck_coefficient_by_axis_microvolt_per_K": {"best conducting": {"300 K": [649, 451, 257, 86], "600 K": [746, 548, 351, 161], "900 K": [806, 608, 410, 217]}, "second": {"300 K": [670, 473, 282, 118], "600 K": [782, 584, 387, 201], "900 K": [869, 671, 474, 284]}, "third": {"300 K": [670, 472, 276, 107], "600 K": [799, 601, 404, 222], "900 K": [842, 644, 446, 251]}}, "conductivity_over_relaxation_time_1e18_per_ohm_m_s": {"300 K": [0.007, 0.07, 0.67, 4.5], "600 K": [0.0032, 0.032, 0.32, 2.6], "900 K": [0.002, 0.02, 0.2, 1.8]}, "conductivity_over_relaxation_time_by_axis_1e18_per_ohm_m_s": {"best conducting": {"300 K": [0.014, 0.14, 1.3, 8.4], "600 K": [0.0059, 0.059, 0.57, 4.5], "900 K": [0.0034, 0.034, 0.33, 2.9]}, "second": {"300 K": [0.0037, 0.037, 0.36, 2.8], "600 K": [0.002, 0.02, 0.2, 1.7], "900 K": [0.0014, 0.014, 0.14, 1.3]}, "third": {"300 K": [0.0033, 0.033, 0.32, 2.2], "600 K": [0.0018, 0.018, 0.18, 1.5], "900 K": [0.0013, 0.013, 0.13, 1.2]}}, "fermi_level_below_the_valence_band_top_eV": {"300 K": [-0.14, -0.08, -0.02, 0.06], "600 K": [-0.36, -0.24, -0.12, 0.01], "900 K": [-0.6, -0.42, -0.24, -0.06]}, "conductivity_mass_in_electron_masses": {"300 K": [4.0, 4.0, 4.2, 6.3], "600 K": [8.7, 8.7, 8.9, 11], "900 K": [14, 14, 14, 15]}, "seebeck_mass_in_electron_masses": {"300 K": [3.5, 3.5, 3.5, 3.4], "600 K": [4.0, 4.0, 4.1, 4.1], "900 K": [4.5, 4.5, 4.5, 4.5]}, "highest_power_factor_over_relaxation_time_1e10_W_per_m_K2_s": {"300 K": 5.8, "600 K": 8.6, "900 K": 11}, "doping_at_that_power_factor_per_cm3": {"300 K": 3e+20, "600 K": 1e+21, "900 K": 1e+21}, "seebeck_coefficient_at_that_power_factor_microvolt_per_K": {"300 K": 174, "600 K": 185, "900 K": 241}, "gap_of_these_bands_eV": 5.14}, "structure": {"cell": {"a": 6.777, "b": 7.234, "c": 8.448, "beta": 126.32}, "sites": [["La", "4e", 0.1829, 0.1544, 0.2823], ["As", "4e", 0.3094, 0.6632, 0.1958], ["O", "4e", 0.1067, 0.6597, 0.6103], ["O", "4e", 0.1791, 0.0019, 0.7471], ["O", "4e", 0.3416, 0.6086, 0.0174], ["O", "4e", 0.3986, 0.2142, 0.1195]], "relaxed_in": "r²SCAN", "starting_structure": "a calculated one from the Materials Project"}, "ground_state": {"method": "r²SCAN", "program": "dft", "energy_above_hull_meV_per_atom": 0, "magnetic_order": "none"}, "notes_on_the_results": {"notes": ["The bands have a gap of 5.14 eV, against a gap of 5.14 eV without spin–orbit coupling. r²SCAN puts empty f bands too low and filled ones too high, so these results would be unreliable if the narrow f bands of La lay near a band edge, which this calculation doesn't tell.", "Within 0.3 eV of their top, the valence bands have maxima at the zone-boundary point k = (0.5, 0, 0) (one valley), at the zone-boundary point k = (0, 0.5, 0.5) (one valley, 0.13 eV lower), at a point near k = (0.25, 0, −0.33) (2 valleys, 0.16 eV lower), at the zone-boundary point k = (0.5, 0, −0.5) (one valley, 0.19 eV lower) and further off at other points. Here k is in the reciprocal axes of the conventional cell. Valleys with a barrier of under 15 meV between them count as one.", "The highest power factor is sought among the dopings of 10¹⁷ to 10²¹ per cm³ that give the coefficient the carriers' own sign, and leave the Fermi level within 0.5 eV of the gap. At 900 K it is still rising at one of those limits."]}, "run_times": {"this_property": ["r²SCAN+SOC single point with band energies, 3 runs (24 atoms, 36 k-points): from 18 s (bands at 5 k-points) to 49 s (bands at 63 k-points) on 16 vCPUs (AMD EPYC), summing to 1.8 min.", "BoltzTraP2, band interpolation and Boltzmann transport (24 atoms, 42 bands, 72 irreducible k-points): 14 s on 4 vCPUs (AMD EPYC).", "BoltzTraP2, band interpolation and search for valleys (24 atoms, 42 bands, 72 irreducible k-points): 4 s on 4 vCPUs (AMD EPYC).", "Together these used 29 vCPU-minutes."]}}